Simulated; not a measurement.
{"formula": "GeNb2O6", "space_group": "Cc", "property": "point defect", "of": {"defect": "F on O's site", "site": ["O", "4a", 0.0599, 0.077, 0.2946]}, "method": {"name": "r²SCAN supercell at one k-point, searched from several starting structures in PBEsol, relaxed in VASP, given its energies by single points in our DFT code, corrected for its size, and set against HSE06's band edges", "program": "VASP 6.6.1 for the supercells' structures, with our DFT code for their energies, our DFT code for the band edges and the permittivity, and pydefect 0.10.1 for the correction", "known_error": "Twenty donors' levels were 0.15 eV from measured ones on average, but the seven deeper than 0.1 eV were 0.4 off and the worst 1.4; formation energies were 0.5 eV off for Schottky and Frenkel pairs, nearly all in halides, and a like calculation of neutral oxygen vacancies was 0.8 eV off. All those tests but the oxygen vacancies' had VASP's energies for the supercells, and not our DFT code's. The cells weren't relaxed again in our DFT code, which would usually change the energies only slightly. A capture's relaxation and emission peak are more sensitive to that."}, "notes": ["Only the nearest neighbours are listed, so longer bonds may be left out. In such a compound of Nb, HSE06's gap may be too wide as well as too narrow, and the levels' depths err with it. The edges' error also passes into the formation energies of charged states, and of those with a shallow or localised carrier.", "The remaining notes are on the crystal's structure and ground state.", "The gap in r²SCAN is typically 20 to 30% too narrow, by our tests."], "caution": "Some of these results are doubtful; see the notes after them.", "structure": {"cell": {"a": 16.862, "b": 4.876, "c": 5.574, "beta": 89.99}, "sites": [["Ge", "4a", 0, 0.1895, 0], ["Nb", "4a", 0.1627, 0.2457, 0.3805], ["Nb", "4a", 0.3255, 0.2567, 0.0232], ["O", "4a", 0.0599, 0.077, 0.2946], ["O", "4a", 0.1321, 0.4588, 0.6309], ["O", "4a", 0.2083, 0.0612, 0.0457], ["O", "4a", 0.2713, 0.4371, 0.3423], ["O", "4a", 0.3483, 0.0415, 0.7598], ["O", "4a", 0.4213, 0.4253, 0.0756]], "relaxed_in": "r²SCAN", "starting_structure": "a guess, made by putting other elements into another crystal's structure, and relaxing or resizing it with learned potentials"}, "values": {"host_band_gap_eV": 2.69, "stable_charges": [1, 0], "further_charges_may_be_stable": true, "transition_levels": [{"charges": "+1/0", "above_valence_band_eV": 2.33, "below_conduction_band_eV": 0.36, "kind": "electron localised at the defect"}], "formation_energy_with_fermi_level_at_valence_band_top_eV": {"+1": -1.3, "0": 1.03}, "formation_energy_with_fermi_level_in_mid_gap_eV": 0.04, "growth_for_these_energies": {"favours_the_defect": "most", "chemical_potentials_from_elements_at_0_K_eV": {"F": -3.64, "O": -2.73}, "in_equilibrium_with": ["the phases into which the crystal would decompose, in its place", "elemental Ge", "solid GeO₂ from the Materials Project", "solid Nb₂O₅ from the Materials Project", "solid NbO₂F from our own calculations"]}, "unpaired_electrons": {"+1": 0, "0": 1}, "capture_of_a_carrier": {"charge_before": 0, "captures": "hole", "zero_phonon_line_eV": 2.33, "relaxation_energy_eV": 0.62, "mean_phonon_energy_meV": 82, "huang_rhys_factor": 7.5, "classical_barrier_to_nonradiative_capture_eV": 1.19, "emission_peak_if_radiative_eV": 1.72, "emission_width_at_300_K_eV": 0.55}}, "ground_state": {"method": "r²SCAN", "program": "our DFT code", "energy_above_hull_meV_per_atom": 17, "magnetic_order": "none"}, "notes_on_the_results": {"notes": ["Charges from +1 to −1 were calculated, in a supercell of 72 atoms whose images lie 10.4 Å apart. There, at one mean-value k-point, away from Γ, VASP relaxed twelve defect structures with PBEsol, and then, with r²SCAN, the best at each charge that the defect held. A relaxation stops, often at its first step in the second functional, once it is predicted to gain under 4 meV more in the first or 8 meV in the second, and that gain is counted. One that runs out of steps may have up to 50 meV left. The size correction (after Kumagai and Oba) uses a static permittivity of 20 to 47 by axis. Of three sites it is on the one that is lowest at a charge of +1, by 0.02 and 0.03 eV in PBEsol. Its other charges were started only there, and on another site its levels may differ. Of the six sites that O has, only three were calculated.", "Aligned by the mean electrostatic potential, HSE06's valence-band top lies 0.31 eV below r²SCAN's, and its conduction-band bottom 0.35 eV above r²SCAN's, whose gap is 2.03 eV with the supercell's settings. Unless it is said below, a deep level stays put while those edges move, so its depth changes by that edge's shift.", "The formation energies and levels are from single points in our DFT code with r²SCAN, at the same k-point, on the structures that VASP relaxed: the perfect cell's and the defect's at a charge of +1, and also as the trapped electron distorts it. The elements' energies are our DFT code's too, as the chemical potentials are. The structures, the spins, the orbitals that decide which states count and the relaxation that follows a capture are VASP's. So are r²SCAN's own gap and band edges above, and the energy by which the perfect crystal traps a carrier, which therefore compares only roughly with the energies here.", "At the level (+1/0) the electron is localised on a single Nb (one with 1 F and 5 O neighbours). Its energy is taken from the orbital that it fills, in the distorted cell with that orbital empty, since r²SCAN would spread it out, and moves with the conduction-band bottom from r²SCAN to HSE06. It isn't known whether the defect can turn negative, since no starting structure put a second electron into the first one's distortion.", "At a charge of +1, it has 1 Nb at 2.07 Å and 1 Ge at 2.15 Å, where O had 1 Nb at 1.98 Å and 2 Ge at 2.00 Å (of which 1 Ge is now 2.63 Å away). At a charge of 0 the defect has the localised electron. 63% of its orbital is on one Nb, with 14% in all on two more Nb nearby. The first Nb's 5 bonds to O, of 1.82 to 2.21 Å, lengthen by between 0.00 and 0.11 Å, and its bond to F, of 2.07 Å, lengthens by 0.03 Å.", "These energies put the crystal 17 meV per atom above its competing phases of other formulas, which is within the functional's error, so it is taken as level with them, which narrows the chemical potentials' range or fixes them.", "At a charge of 0 the defect can capture a hole from the valence-band top, which frees 2.33 eV. The atoms then move, by 1.5 amu^½ Å in mass-weighted distance, and give 0.62 eV to phonons, so the emission peaks at 1.72 eV. Of that relaxation, 0.27 eV is the correction for the cell's size, mostly for the ions' polarisation beyond it. The motion and its forces are only those within the cell. By the forces that set off that motion, the phonons' mean energy is 82 meV, and so the Huang–Rhys factor is 7.5. That makes the band 0.53 eV wide at half its height in the cold, and 0.55 eV at 300 K. The two states' parabolas cross 1.2 eV up, which is the classical barrier to capture without light. Any error in HSE06's gap passes into these energies. Stiff modes rule the phonons' mean energy, so the Huang–Rhys factor is a lower bound. The hole is taken from its band's edge, though by this method it first traps itself in this crystal, by 0.56 eV, which would lower the zero-phonon line by as much. In our tests in GaN, this method's emission peaks were 0.15 to 0.9 eV too low.", "At a charge of −1 the extra electrons spread widely from each of the search's usual starting structures that settled in PBEsol, whose conduction band lies too low. So four distorted starting structures were relaxed again at a k-point where that band lies 0.09 eV higher. None gave a settled structure with those electrons localised in the gap. A DX centre isn't ruled out.", "By this method an electron also traps itself in the perfect crystal, by 0.19 eV, so no more than the rest of its depth binds it to the defect.", "F₂ and O₂ are taken as no richer than at 1000 K and 1 bar, and all else is at 0 K. With the Fermi level less than 1.30 eV above the valence-band top its energy is below zero, so it would form until it had pushed the Fermi level back."]}, "run_times": {"this_property": ["Our DFT code, r²SCAN single point (18 atoms, 36 k-points): 14 s on 4 vCPUs (Intel Xeon).", "Our DFT code, HSE06 single point with band energies (18 atoms, 36 k-points, bands at 2 k-points): 46 s on 16 vCPUs (AMD EPYC).", "Our DFT code, r²SCAN single point with band energies (18 atoms, 100 k-points, bands at 4 k-points): 39 s on 4 vCPUs (Intel Xeon).", "Our DFT code, r²SCAN DFPT Γ-point phonons, permittivity and Born charges with their ground state (18 atoms, 72 k-points, further k-points of its own for the field's response): 89 s on 16 vCPUs (AMD EPYC).", "pydefect, finite-size charge corrections, 15 runs: 2 to 3 s each on 4 vCPUs, summing to 32 s.", "Our DFT code, r²SCAN single point, 3 runs (72 atoms, 1 k-point): from 22 s (charged cell) to 41 s on 4 vCPUs (Intel Xeon), summing to 85 s.", "Our DFT code, r²SCAN single point with band energies (18 atoms, 100 k-points, bands at 14 k-points): 27 s on 4 vCPUs (Intel Xeon).", "Its runs, timed or not, include those on the perfect crystal, and any on an element, but not those behind its hull of competing phases."]}}